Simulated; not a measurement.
{"formula": "TaNbAl6", "space_group": "P4/mmm", "property": "plasma frequency and Fermi velocity", "method": {"name": "r²SCAN", "program": "The DFT code and BoltzTraP2 26.3.1", "known_error": "In our tests on 28 metals, its plasma frequencies missed the measured ones by 13% in the median and were mostly too high, most of all in the magnets Fe and FeSn, at 1.7 and 2.6 times the measured."}, "notes": ["BoltzTraP2 interpolated the bands from 7150 irreducible k-points. The sums over the Fermi surface are at 300 K, without spin–orbit coupling. The plasma frequency is Drude's, unscreened. All electrons are taken to have one mean free path λ, which isn't calculated. Correlations that make electrons heavier are left out."], "values": {"plasma_frequency_eV": 1.71, "rms_fermi_velocity_1e5_m_per_s": 3.28, "resistivity_times_mean_free_path_1e-16_ohm_m2": 69.1, "lowest_plasma_frequency_eV": 1.64, "highest_plasma_frequency_eV": 1.83, "resistivity_times_mean_free_path_along_best_axis_1e-16_ohm_m2": 57.1, "resistivity_times_mean_free_path_along_worst_axis_1e-16_ohm_m2": 77.2}, "structure": {"cell": {"a": 3.835, "c": 8.542}, "sites": [["Ta", "1a", 0, 0, 0], ["Nb", "1d", 0.5, 0.5, 0.5], ["Al", "1b", 0, 0, 0.5], ["Al", "1c", 0.5, 0.5, 0], ["Al", "4i", 0, 0.5, 0.2491]], "relaxed_in": "r²SCAN", "starting_structure": "a calculated one from the Materials Project"}, "ground_state": {"method": "r²SCAN", "program": "dft", "energy_above_hull_meV_per_atom": 0, "magnetic_order": "none"}, "notes_on_the_results": {"notes": ["The plasma frequency is 1.64 eV in the ab plane and 1.83 along c, with a root mean square of 1.71. On their own k-mesh, these sums have 0.16 states per eV and atom at the Fermi level.", "The resistivity times λ is 77.2 × 10⁻¹⁶ Ω m² in the ab plane and 57.1 along c, with a harmonic mean of 69.1."]}, "run_times": {"this_property": ["r²SCAN single point with band energies, 2 runs (8 atoms, 384 k-points): 11 s (bands at 165 k-points) and 12 s (bands at 72 k-points) on 4 vCPUs (AMD EPYC).", "r²SCAN single point with band energies, 11 runs (8 atoms, 384 k-points): from 7 s (bands at 400 k-points) to 22 s (bands at 2,383 k-points) on 16 vCPUs (AMD EPYC), summing to 2.5 min.", "BoltzTraP2, band interpolation and Boltzmann transport, 5 runs (8 atoms): from 3 s (4 bands, 72 irreducible k-points) to 53 s (5 bands, 2,592 irreducible k-points) on 4 vCPUs (AMD EPYC), summing to 73 s.", "BoltzTraP2, band interpolation and Boltzmann transport (8 atoms, 5 bands, 7,150 irreducible k-points): 4.9 min on 32 vCPUs (AMD EPYC).", "Together these used 3.4 vCPU-hours."]}}